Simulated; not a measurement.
{"formula": "MgZr5Co6", "space_group": "Immm", "property": "electric field gradients and quadrupole couplings", "method": {"name": "r²SCAN", "program": "dft", "known_error": "In our tests on 74 crystals, none a known magnet or with a U, 83 quadrupole couplings lay typically 10% from the measured ones, but small ones can be far off, and in four salts with nearly degenerate d orbitals Fe's Mössbauer splittings were mostly 1.6 to 3 times too large."}, "notes": ["The gradients are for atoms at rest. Vzz is the tensor's principal value of largest size. A coupling is the size of eQVzz/h, for the isotope's tabulated quadrupole moment Q (Stone, IAEA, INDC(NDS)-0833, 2021). A site's number counts its element's sites in the structure's order.", "The gradients are those of the magnetic state, whose order, uneven filling of the orbitals or slight distortion can give a site a gradient or an asymmetry that the structure's symmetry forbids. Where it makes a site's atoms differ, the largest is given. An NQR line leaves out the hyperfine field of that order, which would split it.", "The remaining notes are on the crystal's structure and ground state.", "r²SCAN puts the magnetic metals Cr, Fe and Co too low in energy beside many of their compounds, so one that has been made can seem unstable, most of all where that element is among its competing phases.", "r²SCAN can give a metal moments that are too large, or that the real one lacks, and can choose the wrong order."], "caution": "Some of these results are doubtful; see the notes after them.", "values": {"sites": {"Mg": {"Vzz_1e21_V_per_m2": -0.19, "asymmetry": 0.25, "isotope": "25Mg", "quadrupole_coupling_size_MHz": 0.935, "highest_NQR_line_MHz": 0.277}, "Zr1": {"Vzz_1e21_V_per_m2": -3.23, "asymmetry": 0.71, "isotope": "91Zr", "quadrupole_coupling_size_MHz": 13.8, "highest_NQR_line_MHz": 3.81}, "Zr2": {"Vzz_1e21_V_per_m2": -0.49, "asymmetry": 0.84, "isotope": "91Zr", "quadrupole_coupling_size_MHz": 2.06, "highest_NQR_line_MHz": 0.561}, "Zr3": {"Vzz_1e21_V_per_m2": 1.28, "asymmetry": 0.25, "isotope": "91Zr", "quadrupole_coupling_size_MHz": 5.43, "highest_NQR_line_MHz": 1.61}, "Co1": {"Vzz_1e21_V_per_m2": 1.69, "asymmetry": 0.24, "Vzz_axis": "along c", "isotope": "59Co", "quadrupole_coupling_size_MHz": 17.2, "highest_NQR_line_MHz": 3.66}, "Co2": {"Vzz_1e21_V_per_m2": -0.6, "asymmetry": 0.44, "Vzz_axis": "along its bonds to Mg and Zr", "isotope": "59Co", "quadrupole_coupling_size_MHz": 6.04, "highest_NQR_line_MHz": 1.27}}}, "structure": {"cell": {"a": 4.494, "b": 6.364, "c": 13.476}, "sites": [["Mg", "2a", 0, 0, 0], ["Zr", "2d", 0.5, 0, 0.5], ["Zr", "4i", 0, 0, 0.3312], ["Zr", "4j", 0.5, 0, 0.1582], ["Co", "4h", 0, 0.2358, 0.5], ["Co", "8l", 0, 0.2567, 0.171]], "relaxed_in": "r²SCAN", "starting_structure": "a calculated one from the Alexandria database"}, "ground_state": {"method": "r²SCAN", "program": "dft", "energy_above_hull_meV_per_atom": 4, "magnetic_order": "ferromagnetic"}, "notes_on_the_results": {"notes": ["At Co2, a coarser mesh of k-points changes the gradient by 10%.", "By Löwdin's projections, Co1's d orbitals hold 7.86 electrons, and dxy + dx²−y² − (dxz + dyz)/2 − dz² is +0.07, with z along the axis of Vzz; Co2's d orbitals hold 7.82 electrons, and dxy + dx²−y² − (dxz + dyz)/2 − dz² is −0.04, with z along the axis of Vzz. These counts move charge from anions to cations, so they compare only between sites with like neighbours, and to about 0.03 electron. A positive imbalance makes Vzz more positive, but uneven p orbitals, which aren't counted, often outweigh it.", "At Mg, Zr1, Zr2 and Zr3, a coarser mesh of k-points may change the gradient by up to a quarter, or by 0.04 × 10²¹ V/m² where it is small.", "Where the asymmetry is near 1, Vzz's sign and axis say little."]}, "run_times": {"this_property": ["r²SCAN single point with electric field gradients, 2 runs (12 atoms, spin-polarised): 39 s (480 k-points) and 71 s (960 k-points) on 16 vCPUs (AMD EPYC).", "r²SCAN single point (12 atoms, 480 k-points, spin-polarised): 41 s on 16 vCPUs (AMD EPYC).", "Together these used 40 vCPU-minutes."]}}